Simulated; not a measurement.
{"formula": "LaPt2GaSi", "space_group": "P4/nmm", "property": "orbital make-up of the electronic states", "method": {"name": "r²SCAN, with Löwdin's projections of the states", "program": "our DFT code", "known_error": "In our tests on 61 crystals, our DFT code and VASP agreed within 0.05 eV on a centre and 1 point on a share nine times in ten, but another choice of orbitals often changes a share by 10 to 60% of itself, and typically moves a centre by 0.1 eV, or by 0.3 for an early metal's d and 0.7 for a metal's p."}, "notes": ["Our DFT code projects the states on free atoms' orbitals, made orthogonal by Löwdin's method, and our own script averages over energy, so counts and shares are approximate.", "A shell's centre is the mean energy of the middle 80% of its filled states, over all its element's atoms, and its marks are the means around their 10% and 90% points. Its count includes its share of the bonds, so a formally empty shell has one too.", "Energies are from the Fermi level, and states are counted down to −12 eV, or −17 for La 5d, Ga 4s, Ga 4p and Si 3p. A shell may have gaps between its marks, so its centre is a mean and needn't be a level. Weight in a distant band can pull a mark far out, and the centre too.", "Densities of states are of both spins, and are converged to about 5%, except beside narrow peaks and in dips. Those at the Fermi level are averaged over about 0.1 eV, so beside a steep edge they take in its tail.", "The rest of the states lies in shells that aren't named, such as most elements' outer s, or in no orbital, as between the atoms. Most metals' empty p shells aren't projected on, so their neighbours' counts and shares take in part of that weight.", "The d shell of La is wide enough to take in part of the neighbours' states, so its weight in the filled states and at the Fermi level can be too high.", "The f shell of La is empty in the free atom, so its count is mixed in from other states, and its weight in the filled states and at the Fermi level depends much on the projection.", "These states are calculated without spin–orbit coupling, which would split Pt 5d."], "values": {"filled_shells": {"La 5d": {"electrons_per_atom": 2.1, "centre_eV": -2.86, "lower_mark_eV": -7.7, "upper_mark_eV": -0.3}, "La 4f": {"electrons_per_atom": 0.2, "centre_eV": -2.25, "lower_mark_eV": -5.3, "upper_mark_eV": -0.2}, "Pt 5d": {"electrons_per_atom": 8.9, "centre_eV": -3.9, "lower_mark_eV": -5.8, "upper_mark_eV": -2.1}, "Ga 4s": {"electrons_per_atom": 1.1, "centre_eV": -6.58, "lower_mark_eV": -9.1, "upper_mark_eV": -1.7}, "Ga 4p": {"electrons_per_atom": 2.1, "centre_eV": -3.23, "lower_mark_eV": -7.6, "upper_mark_eV": -0.3}, "Si 3p": {"electrons_per_atom": 2.8, "centre_eV": -4.07, "lower_mark_eV": -6.5, "upper_mark_eV": -0.6}}, "states_at_the_fermi_level_per_eV_per_atom": 0.52, "mean_states_per_eV_per_atom_in_ranges_from_the_fermi_level": {"−1.5 to 0 eV": 0.51, "−0.3 to 0 eV": 0.58, "0 to 0.3 eV": 0.48, "0 to 1.5 eV": 0.4}, "shares_at_the_fermi_level_percent": {"La 5d": 27, "Pt 5d": 25, "Ga 4p": 17, "Si 3p": 17, "La 4f": 3, "Ga 4s": 1, "the rest": 9}, "states_at_the_fermi_level_per_eV_per_atom_of_its_element": {"La 5d": 0.71, "La 4f": 0.075, "Pt 5d": 0.33, "Ga 4s": 0.025, "Ga 4p": 0.46, "Si 3p": 0.45}}, "structure": {"origin_choice": 2, "cell": {"a": 4.305, "c": 10.169}, "sites": [["La", "2c", 0.25, 0.25, 0.252], ["Pt", "2a", 0.75, 0.25, 0], ["Pt", "2c", 0.25, 0.25, 0.641], ["Ga", "2b", 0.75, 0.25, 0.5], ["Si", "2c", 0.25, 0.25, 0.876]], "relaxed_in": "r²SCAN", "starting_structure": "a calculated one from the Open Quantum Materials Database"}, "ground_state": {"method": "r²SCAN", "program": "our DFT code", "energy_above_hull_meV_per_atom": 0, "magnetic_order": "none"}, "notes_on_the_results": {"notes": ["Within 1.5 eV of the Fermi level the density of states, per eV and atom and averaged over about 0.1 eV, is highest (0.88) at −0.50 eV. It stays above half of that from −0.78 to +0.58 eV. Within 1.5 eV of the Fermi level it is lowest (0.28) at −1.25 eV."]}, "run_times": {"this_property": ["Our DFT code, r²SCAN single point with density of states (10 atoms, 256 k-points, 1,575-point k-mesh for the density of states): 14 s on 16 vCPUs (AMD EPYC)."]}}